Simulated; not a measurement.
{"formula": "Sc2GeSe4", "space_group": "Fd-3m", "property": "point defect", "of": {"defect": "Ga on Ge's site"}, "method": {"name": "DD-RSH-CAM supercell at one k-point, with the atoms held where r²SCAN+rVV10 left them after a search in PBEsol, and corrected for its size", "program": "VASP 6.6.1, with our DFT code for the band gap and the permittivities, our DFT code for the step to the valence-band top, and pydefect 0.10.1 for the correction", "known_error": "Seventeen donors' levels were 0.19 eV from measured ones on average, but the six deeper than 0.1 eV were 0.4 off and the worst 1.7. Any check of this hybrid's levels against measurement, here or in the notes, used r²SCAN's step from the supercell's highest filled level to the valence-band top. None was repeated with the hybrid's own step, which is used here. That step is calculated in our DFT code, and is taken to be the same in VASP."}, "notes": ["Charges from +1 to −1 were calculated, in a supercell of 56 atoms whose images lie 11.3 Å apart. There, at one mean-value k-point, away from Γ, VASP relaxed eight defect structures with PBEsol, and then, with r²SCAN+rVV10, the best at each charge that the defect held. A relaxation stops, often at its first step in the second functional, once it is predicted to gain under 4 meV more in the first or 8 meV in the second, and that gain is counted. One that runs out of steps may have up to 50 meV left. The size correction (after Kumagai and Oba) uses a static permittivity of 21.", "Only the nearest neighbours are listed, so longer bonds may be left out."], "caution": "Some of these results are doubtful; see the notes after them.", "values": {"host_band_gap_eV": 1.27, "stable_charges": [1, -1], "further_charges_may_be_stable": true, "transition_levels": [{"charges": "+1/-1", "above_valence_band_eV": 0.83, "below_conduction_band_eV": 0.44}]}, "structure": {"origin_choice": 2, "cell": {"a": 11.253}, "sites": [["Sc", "16c", 0, 0, 0], ["Ge", "8b", 0.375, 0.375, 0.375], ["Se", "32e", 0.2402, 0.2402, 0.2402]], "relaxed_in": "r²SCAN+rVV10", "starting_structure": "a calculated one from the Open Quantum Materials Database"}, "ground_state": {"method": "r²SCAN+rVV10", "program": "our DFT code", "energy_above_hull_meV_per_atom": 88, "magnetic_order": "none"}, "notes_on_the_results": {"notes": ["VASP then ran DD-RSH-CAM on three of the defect's structures and on the perfect cell, with the atoms held. Those are the states that were stable in r²SCAN or might become so, and the hybrid hasn't tested any other charge. The valence-band top is the perfect cell's highest level, moved by DD-RSH-CAM's own step from its k-point to the true top, and the gap of 1.3 eV is DD-RSH-CAM's by our DFT code. The step from the perfect cell's highest filled level to the valence-band top is 0.25 eV, by two DD-RSH-CAM runs in our DFT code on r²SCAN+rVV10's structures: the perfect supercell at its one k-point, and the crystal's own cell on a k-mesh. Having only one k-point shifts that level, usually downwards through the exact exchange, and counting the step from it cancels that error. DD-RSH-CAM's share of exact exchange falls from 100% at short range to 8% at long range, which is the inverse of the crystal's electronic permittivity, and is half way between at 0.4 Å.", "As the Fermi level rises through the gap, the defect's charge goes from +1 to −1. (+1/−1) lies 0.83 eV above the valence-band top and 0.44 eV below the conduction-band bottom. It takes more than one electron at once, but there the charge 0 lies 0.00 eV higher, so near that a negative U isn't shown.", "Counting from the valence-band top, the study from r²SCAN+rVV10's energies, in HSE06's gap of 1.2 eV, has (+1/−1) at 0.66 eV. That puts (+1/−1) 0.59 eV below HSE06's conduction-band bottom. Not all of that study's levels are settled.", "At a charge of −1, it has 4 Se at 2.62 Å, where Ge had 4 Se at 2.63 Å. At a charge of +1, it has 4 Se at 2.47 Å, where Ge had 4 Se at 2.63 Å.", "The remaining notes are on the crystal's structure and ground state.", "Another structure of this formula, one built by analogy in space group Pnma, lies 16 meV per atom below the crystal.", "At its size, the gap in r²SCAN+rVV10 is typically 20 to 40% too narrow, by our tests, and can be under half the real one."]}, "run_times": {"this_property": ["Our DFT code, r²SCAN DFPT permittivity and Born charges with their ground state (14 atoms, 4×4×4 k-mesh, 6×6×6 k-mesh for the density and further k-points of its own for the field's response): 46 s on 16 vCPUs (AMD EPYC).", "Our DFT code, RPA@r²SCAN dielectric matrix at one q-point with its ground state (14 atoms, 1 k-point, 1,486 empty bands, 150 eV screening cutoff): 28 s on 16 vCPUs (AMD EPYC).", "Our DFT code, DD-RSH-CAM single point (14 atoms, 4×4×4 k-mesh): 79 s on 16 vCPUs (Intel Xeon 6975P-C).", "Our DFT code, DD-RSH-CAM's screened stand-in single point with band energies (14 atoms, 4×4×4 k-mesh, bands at 2 k-points): 83 s on 16 vCPUs (Intel Xeon 6975P-C).", "Our DFT code, r²SCAN single point, 2 runs (14 atoms): 8 s (3×3×3 k-mesh) and 10 s (5×5×5 k-mesh) on 4 vCPUs (AMD EPYC).", "Our DFT code, r²SCAN single point with band energies, 3 runs (14 atoms, 4×4×4 k-mesh): from 12 s (bands at 15 k-points) to 16 s (bands at 33 k-points) on 4 vCPUs (AMD EPYC), summing to 42 s.", "Our DFT code, HSE06 single point with band energies (14 atoms, 4×4×4 k-mesh, bands at 2 k-points): 1.9 min on 16 vCPUs (AMD EPYC).", "Our DFT code, r²SCAN single point with band energies (14 atoms, 4×4×4 k-mesh, bands at 4 k-points): 9 s on 4 vCPUs (AMD EPYC).", "Our DFT code, r²SCAN DFPT Γ-point phonons, permittivity and Born charges with their ground state (14 atoms, 4×4×4 k-mesh, 6×6×6 k-mesh for the density and further k-points of its own for the field's response): 73 s on 16 vCPUs (AMD EPYC).", "pydefect, finite-size charge corrections, 10 runs: 2 to 3 s each on 4 vCPUs, summing to 22 s.", "Our DFT code, DD-RSH-CAM single point of the perfect supercell for the step to the valence-band top (56 atoms, 1 k-point): 23 s on 16 vCPUs (Intel Xeon).", "Our DFT code, DD-RSH-CAM single point with band edges for the step to the valence-band top (14 atoms, 80 k-points): 59 s on 16 vCPUs (Intel Xeon).", "Its runs, timed or not, include those on the perfect crystal, and the semilocal search for the defect's structures."]}}